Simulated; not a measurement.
{"formula": "Tl2CeNpO6", "space_group": "Fm-3m", "property": "magnetic ground state among collinear orders", "method": {"name": "r²SCAN+U (U = 1 eV on Ce and 1 eV on Np)", "program": "dft", "known_error": "Our tests don't give its error for the magnetic order of a compound of Np or Pu, and it can choose the wrong order, or give one to a crystal that really has none."}, "notes": ["The moments are spins alone, and a site's is that within a sphere whose radius is about 0.4 of its atom's shortest bond.", "The values with spin–orbit coupling rest on a further run, with no atom moved and the spins started along c. All the others leave it out. A small change in an actinide's spin doesn't show that the coupling matters little.", "The moments on neptunium are the spins alone, without the orbital moment, which opposes the spin and is usually as large or larger. The real moments on neptunium, and their order, may be quite different, or they may vanish.", "In our tests on UO₂, CeO₂ and CeF₃, the gap in r²SCAN+U was about 1 to 3 eV too narrow (against the measured gaps in Chen and Kaltsoyannis, J. Phys. Chem. C 126, 11426, 2022; Lukens et al., Chemical Science, 2023; and Itoh et al., Journal of Luminescence, 2009).", "With spin–orbit coupling a gap in r²SCAN+U is usually too narrow, so it needn't be nearer the real one than the gap without."], "caution": "Some of these results are doubtful; see the notes after them.", "values": {"magnetic_order": "antiferromagnetic", "kind_of_order_is_decided_in_this_method": true, "net_moment_μB_per_formula_unit": 0.0, "site_moments_μB": {"Np": [1.07, -1.07], "O": [0.05, -0.05]}, "with_spin_orbit": {"sizes_of_spin_moments_μB": {"Np": 0.99}}, "without_it_on_the_same_k_points": {"sizes_of_spin_moments_μB": {"Np": 1.07}}, "list_of_orders": [{"order": "the ground state's order (spins opposed in half of the Np–Np pairs at 6.13 Å)", "energy_meV_per_magnetic_atom": -1.0}, {"order": "spins opposed in 2/3 of the Np–Np pairs at 6.13 Å", "energy_meV_per_magnetic_atom": -0.3}, {"order": "parallel spins", "energy_meV_per_magnetic_atom": 0}, {"order": "no moments", "energy_meV_per_magnetic_atom": 895}]}, "structure": {"cell": {"a": 8.668}, "sites": [["Tl", "8c", 0.25, 0.25, 0.25], ["Ce", "4a", 0, 0, 0], ["Np", "4b", 0.5, 0.5, 0.5], ["O", "24e", 0.2607, 0, 0]], "relaxed_in": "r²SCAN+U (U = 1 eV on Ce and 1 eV on Np)", "starting_structure": "a calculated one from the Alexandria database"}, "ground_state": {"method": "r²SCAN+U", "program": "dft", "energy_above_hull_meV_per_atom": 59}, "notes_on_the_results": {"notes": ["By their coarse meshes of k-points, the list's energies can be several meV off.", "Spins are opposed in half of the Np–Np pairs at 6.13 Å and in all at 8.67 Å. The spins form alternating (111) layers, 5.0 Å apart. With its spins parallel, the net moment is 1.00 μB per formula unit, which counts the spin outside the spheres too.", "This is the lowest state found from four collinear starts. The list's distances and energies, per Np, are from rougher runs with fewer k-points, on the structure relaxed from parallel spins. With the full k-points, and relaxed only where that promised a gain, this state lies 1.0 meV per Np below parallel spins. Relaxing this order promised next to no gain, so its structure is the one to which the parallel start relaxed. In the list, the state at +895 is a metal.", "The electrons with a U may settle in several states, and this is the lowest that a search found in this cell."]}}